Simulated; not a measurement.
{"formula": "MgPt7Sn2P2", "space_group": "I4/mmm", "property": "optical response and colour of a metal", "method": {"name": "r²SCAN", "program": "dft", "known_error": "In our tests on 21 metals, its reflectance near 633 nm missed the measured one by 4 percentage points in the median, but by 19 to 28 in copper, TiN and AuAl₂, and in an earlier test by 38 in VN."}, "notes": ["The spectrum is that of independent particles, without local fields or spin–orbit coupling. The free electrons' damping isn't calculated, but taken as 0.1 eV. The transitions between bands are smeared by 0.1 eV, and their lifetimes, which would smooth peaks and dips, are left out.", "A reflectance is a flat surface's at normal incidence, and the colour is that of its mirror reflection in daylight. They and ε are means over polarisations. The film is free-standing and has that mean ε, and the sunlight is AM1.5G. The sphere is far smaller than the wavelength, and a value for a range is a mean over photon energy.", "The lowest plasmon is taken as the first energy at which ε₁ rises through zero with an ε₂ under 2, or under 5 if that zero is sharp. The strongest peak of energy loss can lie far higher. Over 8 eV ε₁ often grazes zero, so the plasmon can be many eV wide, and another zero could have counted. Its energy hasn't been tested against measurement."], "values": {"unscreened_plasma_energy_of_free_electrons_eV": 4.35, "least_unscreened_plasma_energy_over_polarisations_eV": 3.28, "polarisation_of_plasmon_and_onset": "across c", "lowest_plasmon_eV": 16.84, "interband_onset_eV": null, "reflectance_percent": {"450 nm": 59, "550 nm": 59, "633 nm": 58, "650 nm": 58}, "permittivity_at_633_nm": {"ε1": -3.1, "ε2": 27}, "interband_ε2": {"0.5 eV": 82, "0.75 eV": 72, "1 eV": 39, "1.25 eV": 27, "1.5 eV": 25, "2 eV": 27, "3 eV": 12, "5 eV": 5.7}, "plasmonic_quality_−ε1/ε2_at_633_nm": 0.11, "colour_CIELAB": {"L*": 81, "a*": 0, "b*": 1, "C*": 1}, "sunlight_absorbed_by_an_opaque_piece_percent": 36, "daylight_through_a_10_nm_film_percent": 19, "width_of_hyperbolic_range_eV": 0.0, "absorption_of_a_small_sphere_in_water_um2_per_um3": {"400 to 700 nm": 14, "700 to 1350 nm": 5.2}, "mean_interband_ε2_from_800_to_2500_nm": 46}, "structure": {"cell": {"a": 3.858, "c": 29.507}, "sites": [["Mg", "2a", 0, 0, 0], ["Pt", "2b", 0, 0, 0.5], ["Pt", "4e", 0, 0, 0.3065], ["Pt", "8g", 0, 0.5, 0.0708], ["Sn", "4e", 0, 0, 0.2121], ["P", "4e", 0, 0, 0.3846]], "relaxed_in": "r²SCAN", "starting_structure": "a calculated one from the Alexandria database"}, "ground_state": {"method": "r²SCAN", "program": "dft", "energy_above_hull_meV_per_atom": 60, "magnetic_order": "none"}, "notes_on_the_results": {"notes": ["The free electrons' plasma energy is 4.35 eV (4.8 across c and 3.3 along c). The plasmon is given for light polarised across c, where the crystal conducts best. That polarisation's ε₁ first rises through zero at 6.69 eV, but with an ε₂ of 3.9 that is too damped to count as a plasmon. With such a loss a zero counts only if its width is under a fifth of its energy, and this one's width is 4.18 eV. The lowest zero that is sharp, or has little loss, is the plasmon at 16.84 eV.", "For light polarised across c, the ε₂ of the transitions between bands is already over 1 at 0.3 eV, the lowest energy that is looked at, so no onset is given. A clear window, in which it stays under 1 just above the plasmon, is looked for only where the plasmon lies under 5 eV.", "At 633 nm, by axis, ε is −4.7 + 34i across c and 0.28 + 14i along c. Depending on the polarisation, it reflects 64% across c and 47% along c, a contrast of 17 points.", "The absorption of a small sphere of it in water has no strong, clear peak between 0.5 and 5 eV, but rises to 89 μm² per μm³ by 5 eV. The sphere's plasmon needs ε₁ near −3.5 and a small ε₂.", "From 1.93 eV to 3.41 eV, ε₁ is negative for one polarisation and positive for another, and that is the widest of several such stretches. But to count as hyperbolic it has to be larger in size than ε₂ in both, and no such range is 0.05 eV wide. Within that stretch it comes nearest at 2.44 eV, where ε is −11 + 21i across c and 2.4 + 13i along c."]}, "run_times": {"this_property": ["r²SCAN single point with independent-particle optics (12 atoms, 256 k-points, 128-point k-mesh for the optics, 190 bands, k·p interpolation between the k-points): 2.4 min on 4 vCPUs (AMD EPYC)."]}}